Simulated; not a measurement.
{"formula": "BaAg5Sn7", "space_group": "Imm2", "property": "electric field gradients and quadrupole couplings", "method": {"name": "r²SCAN", "program": "dft", "known_error": "In our tests on 74 crystals, 83 quadrupole couplings of various elements lay typically 10% from the measured ones, and within 25% four times in five, though small ones can be far off."}, "notes": ["The gradients are for atoms at rest. Vzz is the tensor's principal value of largest size. A coupling is the size of eQVzz/h, for the isotope's tabulated quadrupole moment Q (Stone, IAEA, INDC(NDS)-0833, 2021). A site's number counts its element's sites in the structure's order.", "Spin–orbit coupling is left out, which can move the gradients at and beside Sn. In our tests it moved some heavy elements' by next to nothing, and Bi's in Bi₂Se₃ by over half.", "The remaining notes are on the crystal's structure and ground state.", "r²SCAN puts grey tin, the reference for Sn, about 0.1 eV per atom too far below white tin, the metal (against the real difference in Mehl et al., arXiv:2010.07168). So a metal's formation energy can be about 0.1 eV too high for each Sn atom, as our fit to measured intermetallics also finds, with a wide scatter. That changes its energy above the hull only where elemental Sn is a competing phase."], "caution": "Some of these results are doubtful; see the notes after them.", "structure": {"cell": {"a": 5.928, "b": 10.83, "c": 9.844}, "sites": [["Ba", "2a", 0, 0, 0], ["Ag", "2b", 0, 0.5, 0.2621], ["Ag", "8e", 0.2469, 0.2352, 0.7418], ["Sn", "2a", 0, 0, 0.3518], ["Sn", "2a", 0, 0, 0.6491], ["Sn", "2b", 0, 0.5, 0.7299], ["Sn", "4d", 0, 0.3037, 0.4884], ["Sn", "4d", 0, 0.3407, -0.0043]], "relaxed_in": "r²SCAN", "starting_structure": "a calculated one from the Alexandria database"}, "values": {"sites": {"Ba": {"Vzz_1e21_V_per_m2": 0.65, "asymmetry": 0.82, "Vzz_axis": "along b (towards a neighbouring Sn)", "isotope": "137Ba", "quadrupole_coupling_size_MHz": 3.72, "highest_NQR_line_MHz": 2.06}, "Ag1": {"Vzz_1e21_V_per_m2": 1.87, "asymmetry": 0.36}, "Ag2": {"Vzz_1e21_V_per_m2": 2.04, "asymmetry": 0.84}, "Sn1": {"Vzz_1e21_V_per_m2": -16.4, "asymmetry": 0.09}, "Sn2": {"Vzz_1e21_V_per_m2": -7.01, "asymmetry": 0.64}, "Sn3": {"Vzz_1e21_V_per_m2": 8.52, "asymmetry": 0.56}, "Sn4": {"Vzz_1e21_V_per_m2": 8.88, "asymmetry": 0.46}, "Sn5": {"Vzz_1e21_V_per_m2": -9.56, "asymmetry": 0.94}}}, "ground_state": {"method": "r²SCAN", "program": "dft", "energy_above_hull_meV_per_atom": 127, "magnetic_order": "none"}, "notes_on_the_results": {"notes": ["At Ba, a coarser mesh of k-points changes the gradient by 8%.", "At Ag1, Ag2, Sn1, Sn2, Sn3, Sn4 and Sn5, a coarser mesh of k-points may change the gradient by up to a quarter, or by 0.04 × 10²¹ V/m² where it is small.", "Where the asymmetry is near 1, Vzz's sign and axis say little."]}, "run_times": {"this_property": ["r²SCAN single point with electric field gradients, 2 runs (13 atoms): 17 s (288 k-points) and 47 s (576 k-points) on 16 vCPUs (Intel Xeon)."]}}